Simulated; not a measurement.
{"formula": "YScO2(O2)", "space_group": "Cm", "property": "Pockels effect", "method": {"name": "r²SCAN perturbation theory for χ⁽²⁾, the Raman tensors, the Born charges and the vibrations at Γ, in a clamped cell at 0 K and at low optical frequency", "program": "The DFT code, with our own scripts for combining those by Veithen, Gonze and Ghosez's formula", "known_error": "In our tests on ten bulk crystals with gaps over 1.5 eV in r²SCAN, a main entry was typically 16% from the measured one and 0.6 to 1.3 times it, but three or four times off against films of AlN and GaN, and other entries were rougher."}, "notes": ["r is in Voigt's notation, with x along a, y along b and z normal to both. Symmetry gives the entries that aren't listed, and all change sign in the inverted crystal.", "Each largest value is over all polarisations of the light and directions of the field. The field's sense, which isn't given, is the one that makes r positive, and its parts' signs follow that.", "A field E changes the refractive index n by −n³rE/2.", "The electrons' and the ions' parts are given for the six largest entries only.", "The remaining notes are on the crystal's structure and ground state.", "The gap in r²SCAN is typically 20 to 30% too narrow, by our tests."], "structure": {"cell": {"a": 6.687, "b": 3.558, "c": 5.945, "beta": 96.06}, "sites": [["Y", "2a", 0, 0, 0], ["Sc", "2a", 0.3608, 0, 0.4551], ["O", "2a", 0.038, 0, 0.3874], ["O", "2a", 0.3278, 0, 0.0969], ["O", "2a", 0.5855, 0, 0.7637], ["O", "2a", 0.7762, 0, 0.6639]], "relaxed_in": "r²SCAN", "starting_structure": "a calculated one from the Alexandria database"}, "values": {"largest_r_pm_per_V": 3.07, "largest_n3r_pm_per_V": 24.5, "largest_n3r_over_the_permittivity_along_the_field_pm_per_V": 1.92, "of_the_largest_r": {"light_polarised": "at θ = 66° from z and φ = 63° from x", "field": "at θ = 74° from z and φ = 57° from x", "electrons_part_pm_per_V": 0.75, "ions_part_pm_per_V": 2.33, "clamped_permittivity_along_the_field": 12.9, "vibrations_that_give_most": [{"frequency_cm-1": 293, "part_pm_per_V": 0.96, "kinetic_energy": "73% on O and 20% on Sc"}, {"frequency_cm-1": 268, "part_pm_per_V": 0.56, "kinetic_energy": "71% on O and 27% on Sc"}, {"frequency_cm-1": 361, "part_pm_per_V": 0.54, "kinetic_energy": "95% on O"}]}, "r_pm_per_V": {"r21": -2.57, "r62": -2.13, "r11": 1.93, "r42": -1.55, "r53": -1.13, "r33": 0.91, "r23": -0.79, "r13": -0.64, "r51": -0.5, "r31": -0.44}, "electrons_parts_pm_per_V": {"r21": -0.43, "r62": -0.4, "r11": 0.24, "r42": -0.47, "r53": -0.31, "r33": 0.15}, "ions_parts_pm_per_V": {"r21": -2.14, "r62": -1.74, "r11": 1.69, "r42": -1.08, "r53": -0.82, "r33": 0.76}, "refractive_indices_for_light_polarised": {"along b": 1.986, "at θ = 23° from z and φ = 0° from x": 1.995, "at θ = 67° from z and φ = 180° from x": 2.157}}, "ground_state": {"method": "r²SCAN", "program": "dft", "energy_above_hull_meV_per_atom": 76, "magnetic_order": "none"}, "notes_on_the_results": {"notes": ["The electrons' response keeps r²SCAN's own gap, which is about 4.2 eV on its k-mesh, though a mesh can miss the band edges. The cell is clamped, as above its acoustic resonances, so the part that a piezoelectric strain adds is left out.", "The product n³r is largest for about the same light and field as r.", "The ratio of n³r to the clamped permittivity along the field is largest for about the same light and field as n³r. That permittivity is 12.7."]}, "run_times": {"this_property": ["r²SCAN DFPT Raman tensors and χ⁽²⁾ with their ground state (6 atoms, 75 k-points, further k-points of its own for the field's response): 21 s on 16 vCPUs (AMD EPYC).", "r²SCAN DFPT Γ-point phonons, permittivity and Born charges with their ground state (6 atoms, 128 k-points, further k-points of its own for the field's response): 10 s on 16 vCPUs (AMD EPYC).", "Together these used 8.3 vCPU-minutes."]}}